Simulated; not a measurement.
{"formula": "CuNiS4", "space_group": "C2/c", "property": "plasma frequency and Fermi velocity", "method": {"name": "r²SCAN+rVV10", "program": "The DFT code and BoltzTraP2 26.3.1", "known_error": "In our tests on 28 metals, its plasma frequencies missed the measured ones by 13% in the median and were mostly too high, most of all in the magnets Fe and FeSn, at 1.7 and 2.6 times the measured."}, "notes": ["BoltzTraP2 interpolated the bands from 2063 irreducible k-points. The sums over the Fermi surface are at 300 K, without spin–orbit coupling. The plasma frequency is Drude's, unscreened. All electrons are taken to have one mean free path λ, which isn't calculated. Correlations that make electrons heavier are left out.", "These are the figures of the magnetic order that is given, and can change much with that order."], "caution": "The crystal's structure or ground state is in some doubt; see the notes after the results.", "structure": {"cell": {"a": 12.149, "b": 7.216, "c": 5.404, "beta": 115.4}, "sites": [["Cu", "4e", 0, 0.267, 0.25], ["Ni", "4c", 0.25, 0.25, 0], ["S", "8f", 0.0684, 0.1799, 0.9465], ["S", "8f", 0.1956, 0.328, 0.5679]], "relaxed_in": "r²SCAN+rVV10", "starting_structure": "a calculated one from the Alexandria database"}, "values": {"plasma_frequency_eV": 1.41, "rms_fermi_velocity_1e5_m_per_s": 1.91, "resistivity_times_mean_free_path_1e-16_ohm_m2": 52.2, "lowest_plasma_frequency_eV": 0.85, "highest_plasma_frequency_eV": 1.77, "resistivity_times_mean_free_path_along_best_axis_1e-16_ohm_m2": 35.0, "resistivity_times_mean_free_path_along_worst_axis_1e-16_ohm_m2": 116, "spin_polarisation_of_current_percent": -17}, "ground_state": {"method": "r²SCAN+rVV10", "program": "dft", "energy_above_hull_meV_per_atom": 151, "magnetic_order": "ferromagnetic", "kind_of_order_is_decided_in_this_method": false}, "notes_on_the_results": {"notes": ["The plasma frequency is 1.77 eV at 16° from the normal to the bc plane, 1.45 at 16° from c and 0.85 along b, with a root mean square of 1.41.", "The resistivity times λ is 35.0 × 10⁻¹⁶ Ω m² at 31° from [101], 49.3 at 14° from [10−1] and 116 along b, with a harmonic mean of 52.2.", "The mean plasma frequency is 0.91 eV for the majority spin and 1.08 eV for the minority spin, which add in squares. In these sums the two spins have 0.22 and 0.15 states per eV and atom, with root-mean-square velocities of 1.59 and 2.31 × 10⁵ m/s. With one relaxation time, the current's spin polarisation is 17%, in favour of the minority spin.", "The remaining notes are on the crystal's structure and ground state.", "The crystal's relaxation moved far from the starting structure.", "The magnetic order is undecided, since the lowest states are too close to rank with confidence. DFT often gives a metal weak moments that the real one lacks, so this one's may not be real."]}, "run_times": {"this_property": ["r²SCAN+rVV10 single point with band energies, 11 runs (12 atoms, 480 k-points, spin-polarised): from 32 s (bands at 113 k-points) to 58 s (bands at 320 k-points) on 16 vCPUs (AMD EPYC), summing to 7.6 min.", "BoltzTraP2, band interpolation and Boltzmann transport, 4 runs (12 atoms, 10 bands): from 4 s (113 irreducible k-points) to 24 s (2,063 irreducible k-points) on 4 vCPUs (AMD EPYC), summing to 39 s.", "Together these used 2.1 vCPU-hours."]}}